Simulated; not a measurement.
{"formula": "Yb2MnS4", "space_group": "Fd-3m", "property": "optical response and colour of a metal", "method": {"name": "r²SCAN", "program": "dft", "known_error": "In our tests on 21 metals, its reflectance near 633 nm missed the measured one by 4 percentage points in the median, but by 19 to 28 in copper, TiN and AuAl₂, and in an earlier test by 38 in VN."}, "notes": ["The spectrum is that of independent particles, without local fields or spin–orbit coupling. The free electrons' damping isn't calculated, but taken as 0.1 eV. The transitions between bands are smeared by 0.1 eV, and their lifetimes, which would smooth peaks and dips, are left out.", "A reflectance is a flat surface's at normal incidence, and the colour is that of its mirror reflection in daylight. They and ε are means over polarisations. The film is free-standing and has that mean ε, and the sunlight is AM1.5G. The sphere is far smaller than the wavelength, and a value for a range is a mean over photon energy. The dip is the lowest clear local minimum from 390 to 750 nm, and its place is only rough.", "The lowest plasmon is taken as the first energy at which ε₁ rises through zero with an ε₂ under 2, or under 5 if that zero is sharp. The strongest peak of energy loss can lie far higher. Over 8 eV ε₁ often grazes zero, so the plasmon can be many eV wide, and another zero could have counted. Its energy hasn't been tested against measurement.", "The remaining notes are on the crystal's structure and ground state.", "r²SCAN binds trivalent Yb too weakly, by about 0.6 eV for each Yb atom beyond its usual error, and divalent YbCl₂ by 0.4, in our tests against measurement. It also puts Yb's filled 4f levels too high, which narrows the gap of a compound of divalent Yb or closes it.", "r²SCAN can give a metal moments that are too large, or that the real one lacks, and can choose the wrong order."], "caution": "Some of these results are doubtful; see the notes after them.", "values": {"unscreened_plasma_energy_of_free_electrons_eV": 0.91, "polarisation_of_plasmon_and_onset": "in the direction in which the crystal conducts best", "lowest_plasmon_eV": 17.7, "interband_onset_eV": null, "reflectance_percent": {"450 nm": 18, "550 nm": 12, "633 nm": 14, "650 nm": 14}, "permittivity_at_633_nm": {"ε1": 3.7, "ε2": 2.2}, "dip_in_reflectance": {"wavelength_nm": 580, "reflectance_percent": 10}, "interband_ε2": {"0.5 eV": 20, "0.75 eV": 11, "1 eV": 3.6, "1.25 eV": 2.9, "1.5 eV": 2.2, "2 eV": 2.1, "3 eV": 1.0, "5 eV": 5.2}, "colour_CIELAB": {"L*": 42, "a*": 5, "b*": -13, "C*": 14}, "sunlight_absorbed_by_an_opaque_piece_percent": 80, "daylight_through_a_10_nm_film_percent": 89, "width_of_hyperbolic_range_eV": null, "absorption_of_a_small_sphere_in_water_um2_per_um3": {"400 to 700 nm": 3.3, "700 to 1350 nm": 9.2}, "mean_interband_ε2_from_800_to_2500_nm": 7.0}, "structure": {"origin_choice": 2, "cell": {"a": 10.935}, "sites": [["Yb", "16c", 0, 0, 0], ["Mn", "8b", 0.375, 0.375, 0.375], ["S", "32e", 0.2469, 0.2469, 0.2469]], "relaxed_in": "r²SCAN", "starting_structure": "a calculated one from the Materials Project"}, "ground_state": {"method": "r²SCAN", "program": "dft", "energy_above_hull_meV_per_atom": 54, "magnetic_order": "ferrimagnetic"}, "notes_on_the_results": {"notes": ["The free electrons' plasma energy is 0.91 eV (1.2 at 45° from c, 0.8 along a and 0.7 at 45° from b). The plasmon is given for light polarised in the direction in which the crystal conducts best. That polarisation's ε₁ first rises through zero at 0.29 eV, but with an ε₂ of 18 that is too damped to count as a plasmon. The lowest zero that is sharp, or has little loss, is the plasmon at 17.70 eV.", "Up to 8 eV, the mean ε₂ of the transitions between bands has a local peak of 5.7 at 4.5 eV. For light polarised in the direction in which the crystal conducts best, the ε₂ of the transitions between bands is already over 1 at 0.3 eV, the lowest energy that is looked at, so no onset is given. But it falls under 1 higher up. Counting only energies below 5 eV, it stays there longest from 2.16 eV, and that stretch ends at 3.04 eV. A clear window, in which it stays under 1 just above the plasmon, is looked for only where the plasmon lies under 5 eV.", "Between 0.5 and 5 eV, a small sphere of it in water absorbs with its most prominent peak at 0.95 eV, where its cross-section for each volume is 17 μm² per μm³ and ε is −2.4 + 4.5i for the polarisation that absorbs most. By 5 eV that cross-section has risen further, to 35. The sphere's plasmon needs ε₁ near −3.5 and a small ε₂.", "From 0.95 eV to 1.09 eV, ε₁ is negative for one polarisation and positive for another, and that is the widest of several such stretches. But to count as hyperbolic it has to be larger in size than ε₂ in both, and no such range is 0.05 eV wide. Within that stretch it comes nearest at 1.01 eV, where ε is −1.2 + 3.7i at 45° from c and 0.82 + 2.6i at 45° from b.", "These are the figures of the magnetic order that is given, and can change much with that order. The plasma energy and colour can be far off if the moments are false. Correlation, which makes the electrons of a narrow f band heavier, is left out, so the real plasma energies are probably lower. Its magnetic order, with its orbitals, has less symmetry than the structure, and so adds to any difference between polarisations. Domains, or warmth, would average that part out. r²SCAN misplaces the f levels of Yb, so the transitions from or to them are unreliable.", "The order of its spins splits polarisations that the structure makes alike, so its contrast between polarisations and any hyperbolic range may owe something to that order, and aren't given as values.", "The remaining notes are on the crystal's structure and ground state.", "In its magnetic order, a distortion strains the crystal by up to 0.3%, which is averaged out in the structure that is given.", "With an open 4f shell on Yb, the crystal may really have a gap: in our tests r²SCAN left none in NaYbS₂, to which HSE06 gave 2.2 eV."]}, "run_times": {"this_property": ["r²SCAN single point with independent-particle optics, with its SCF unconverged (14 atoms, 300 k-points, 122 empty bands, spin-polarised): 4.4 min on 16 vCPUs (AMD EPYC).", "r²SCAN single point with independent-particle optics (14 atoms, 300 k-points, 122 empty bands, spin-polarised): 35 min on 32 vCPUs (AMD EPYC).", "Together these used 20 vCPU-hours."]}}